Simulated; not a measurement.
{"formula": "GdPSe3S", "space_group": "P-1", "property": "electric field gradients and quadrupole couplings", "method": {"name": "r²SCAN+rVV10", "program": "dft", "known_error": "In our tests on 74 crystals, none a known magnet or with a U, 83 quadrupole couplings lay typically 10% from the measured ones, but small ones can be far off, and in four salts with nearly degenerate d orbitals Fe's Mössbauer splittings were mostly 1.6 to 3 times too large."}, "notes": ["The gradients are for atoms at rest. Vzz is the tensor's principal value of largest size. A coupling is the size of eQVzz/h, for the isotope's tabulated quadrupole moment Q (Stone, IAEA, INDC(NDS)-0833, 2021). A site's number counts its element's sites in the structure's order.", "Spin–orbit coupling is left out, which can move the gradients at and beside Gd. In our tests it moved some heavy elements' by next to nothing, and Bi's in Bi₂Se₃ by over half.", "The gradient at Gd is less sure than the known error says: in our tests on three metals, Gd's was 0.4 to 1.6 times the measured one.", "The gradients are those of the magnetic state, whose order, uneven filling of the orbitals or slight distortion can give a site a gradient or an asymmetry that the structure's symmetry forbids. Where it makes a site's atoms differ, the largest is given. An NQR line leaves out the hyperfine field of that order, which would split it.", "The remaining notes are on the crystal's structure and ground state.", "The gap in r²SCAN+rVV10 is typically 20 to 30% too narrow, by our tests.", "r²SCAN+rVV10 can choose the wrong magnetic order, or give one to a crystal that really has none."], "caution": "The crystal's structure or ground state is in some doubt; see the notes after the results.", "values": {"sites": {"Gd": {"Vzz_1e21_V_per_m2": -8.14, "asymmetry": 0.46, "isotope": "155Gd", "quadrupole_coupling_size_MHz": 250, "highest_NQR_line_MHz": 129}, "P": {"Vzz_1e21_V_per_m2": -1.75, "asymmetry": 0.37}, "Se1": {"Vzz_1e21_V_per_m2": 42.3, "asymmetry": 0.06}, "Se2": {"Vzz_1e21_V_per_m2": 41.6, "asymmetry": 0.04}, "Se3": {"Vzz_1e21_V_per_m2": 46.2, "asymmetry": 0.16}, "S": {"Vzz_1e21_V_per_m2": 17.0, "asymmetry": 0.09, "Vzz_axis": "towards a neighbouring P", "isotope": "33S", "quadrupole_coupling_size_MHz": 28.6, "highest_NQR_line_MHz": 14.3}}}, "structure": {"cell": {"a": 6.599, "b": 6.74, "c": 7.076, "alpha": 88.02, "beta": 87.64, "gamma": 85.19}, "sites": [["Gd", "2i", 0.2064, 0.2121, 0.0623], ["P", "2i", 0.2973, 0.7571, 0.7931], ["Se", "2i", 0.1042, 0.5097, 0.7484], ["Se", "2i", 0.3741, 0.7651, 0.0973], ["Se", "2i", 0.4343, 0.2563, 0.3922], ["S", "2i", 0.0962, 0.0038, 0.7451]], "relaxed_in": "r²SCAN+rVV10", "starting_structure": "a calculated one from the Open Quantum Materials Database"}, "ground_state": {"method": "r²SCAN+rVV10", "program": "dft", "energy_above_hull_meV_per_atom": 5, "magnetic_order": "antiferromagnetic", "kind_of_order_is_decided_in_this_method": false}, "notes_on_the_results": {"notes": ["By Löwdin's projections, S's p orbital along the axis of Vzz holds 1.19 electrons, and the two across it 1.68 each on average. These counts move charge from anions to cations, so they compare only between sites with like neighbours, and to about 0.03 electron. In our tests such counts followed large changes of a gradient, but not always those of about 10%.", "The remaining notes are on the crystal's structure and ground state.", "The magnetic order is undecided, since the lowest states are too close to rank with confidence.", "The gap depends on the order: in r²SCAN+rVV10 and on the same k-points, another state, with a net moment of 7.0 μB per formula unit, has a gap that is 0.12 eV narrower."]}, "run_times": {"this_property": ["r²SCAN+rVV10 single point with electric field gradients (24 atoms, 64 k-points, spin-polarised): 5.2 min on 16 vCPUs (Intel Xeon).", "r²SCAN+rVV10 single point (24 atoms, 64 k-points, spin-polarised): 4.8 min on 16 vCPUs (Intel Xeon).", "Together these used 2.6 vCPU-hours."]}}